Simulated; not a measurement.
{"formula": "RbGeBr2Cl", "space_group": "P4/mmm", "property": "effective masses", "method": {"name": "r²SCAN+rVV10 without spin–orbit coupling or phonons, as the bare bands' conductivity masses, averaged over each edge's carriers at 300 K", "program": "The DFT code and BoltzTraP2 26.3.1"}, "notes": ["A carrier's mass is the harmonic mean over directions.", "The distance to the next band is the least at one k-point, among the states within 0.1 eV of the edge."], "caution": "Some of these results are doubtful; see the notes after them.", "values": {"electron_mass_mₑ": 0.19, "electron_masses_by_direction_mₑ": {"in the ab plane": 0.14, "along c": 0.95}, "electron_density_of_states_mass_mₑ": 0.57, "effective_density_of_conduction_states_at_300_K_per_cm3": 1.1e+19, "conduction_bottom_at": "A", "distance_to_the_next_conduction_band_eV": 0.0, "hole_mass_mₑ": 0.054, "hole_masses_by_direction_mₑ": {"in the ab plane": 0.044, "along c": 0.091}, "hole_density_of_states_mass_mₑ": 0.05, "effective_density_of_valence_states_at_300_K_per_cm3": 2.8e+17, "valence_top_at": "A", "distance_to_the_next_valence_band_eV": 2.55}, "structure": {"cell": {"a": 5.464, "c": 5.173}, "sites": [["Rb", "1a", 0, 0, 0], ["Ge", "1d", 0.5, 0.5, 0.5], ["Br", "2e", 0, 0.5, 0.5], ["Cl", "1c", 0.5, 0.5, 0]], "relaxed_in": "r²SCAN+rVV10", "starting_structure": "a calculated one from the Alexandria database"}, "ground_state": {"method": "r²SCAN+rVV10", "program": "dft", "energy_above_hull_meV_per_atom": 38, "magnetic_order": "none"}, "notes_on_the_results": {"notes": ["Two bands meet at the conduction bottom, to within 5 meV.", "The gap of these bands, 0.40 eV, is well under HSE06's, 0.74, so a light band's mass is probably too light.", "The remaining notes are on the crystal's structure and ground state.", "In r²SCAN+rVV10, a gap as narrow as this crystal's is often half the real one, or less."], "on_the_method": {"known_error": "These bands' gap is far from HSE06's, which our tests don't cover, and a light band's mass can then be off by a factor of two or more."}}, "run_times": {"this_property": ["r²SCAN+rVV10 single point with band energies, 3 runs (5 atoms, 128 k-points): from 6 s (bands at 129 k-points) to 10 s (bands at 45 k-points) on 4 vCPUs, summing to 24 s.", "r²SCAN+rVV10 single point with band energies, 4 runs (5 atoms, 128 k-points): from 4 s (bands at 215 k-points) to 9 s (bands at 320 k-points) on 16 vCPUs (Intel Xeon), summing to 25 s.", "BoltzTraP2, band interpolation and Boltzmann transport (5 atoms, 4 bands, 609 irreducible k-points): 17 s on 4 vCPUs (AMD EPYC).", "Together these used 9.4 vCPU-minutes."]}}